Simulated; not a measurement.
{"series": "Wet etching by H₂O₂, as an oxidant, with 3 further water molecules: Si(SiH₃)(OH)R–H", "what_changes": "the group R on the centre", "about": "These values are gathered from the members' own records, and the series may have further members that aren't given here. A pair of members is compared in the methods that have both. The methods disagree on it if two put it in opposite orders, each by more than any stated margin, and it's otherwise too close to tell if one is within that margin. Signs are counted likewise. A percentage is null where the mean size is within the margin. Agreement between methods doesn't show that they're right.", "quantities": [{"quantity": "the free-energy barrier at 25 °C, in kJ/mol, as the largest rise from the separate reactants, their complex or an intermediate", "methods_and_checks": ["Each cluster is a free molecule, whose name gives the bond that breaks after a dash, or as atoms 1 and 2 of its SMILES, and one step's rate isn't a film's etch rate. The functionals' values are def2-TZVPD single points by PySCF 2.15.1, in SMD water unless another continuum is named, on B3LYP-D4's structures, which a learned potential proposed, and with B3LYP-D4's vibrations. Any CCSD(T) is Psi4 1.11's DLPNO, with MP2's correction to the basis limit and ωB97M-V's solvation. The separate reactants are the cluster alone, and the etchant with its waters, each at 1 mol/L but for water, which is pure. Every method's barrier is along the path whose top is the lowest found by ωB97M-V, though it may start from a minimum beside that path, and every method's highest free energy is on that same path, which needn't be the lowest by the other methods. These calculations missed their check against measurements. ωB97M-V's barriers are 13 kJ/mol (17%) off on average for molecules in water, and order 49 of 53 clearly different pairs rightly, but its differences are about as far off as the measured ones are large. Against films' etch rates it's 27 kJ/mol (30%) off for Si, Ge and their compounds, and 44 (54%) too low for metals' oxides. It orders only 24 of 35 clear pairs of films rightly, and wrongly makes nitride faster than silica in dilute HF, and Ge slower than Si in H₂O₂.", "In our oxidations by peroxides, ωB97M-V is on average 14 kJ/mol (about 12% of the barrier) above CCSD(T) at 100 highest saddles whose O–O is over 1.7 Å, by up to 49, but on average level with it at 292 shorter ones. So a barrier with a long O–O is probably too high, and its choice between two mechanisms with unlike O–O lengths is unreliable.", "The products' complex is the lowest oxidised form that was found, which may lie further steps beyond the last saddle."]}, {"quantity": "the path's highest free energy above the separate reactants at 25 °C, in kJ/mol", "methods_and_checks": ["Each cluster is a free molecule, whose name gives the bond that breaks after a dash, or as atoms 1 and 2 of its SMILES, and one step's rate isn't a film's etch rate. The functionals' values are def2-TZVPD single points by PySCF 2.15.1, in SMD water unless another continuum is named, on B3LYP-D4's structures, which a learned potential proposed, and with B3LYP-D4's vibrations. Any CCSD(T) is Psi4 1.11's DLPNO, with MP2's correction to the basis limit and ωB97M-V's solvation. The separate reactants are the cluster alone, and the etchant with its waters, each at 1 mol/L but for water, which is pure. Every method's barrier is along the path whose top is the lowest found by ωB97M-V, though it may start from a minimum beside that path, and every method's highest free energy is on that same path, which needn't be the lowest by the other methods. These calculations missed their check against measurements. ωB97M-V's barriers are 13 kJ/mol (17%) off on average for molecules in water, and order 49 of 53 clearly different pairs rightly, but its differences are about as far off as the measured ones are large. Against films' etch rates it's 27 kJ/mol (30%) off for Si, Ge and their compounds, and 44 (54%) too low for metals' oxides. It orders only 24 of 35 clear pairs of films rightly, and wrongly makes nitride faster than silica in dilute HF, and Ge slower than Si in H₂O₂.", "In our oxidations by peroxides, ωB97M-V is on average 14 kJ/mol (about 12% of the barrier) above CCSD(T) at 100 highest saddles whose O–O is over 1.7 Å, by up to 49, but on average level with it at 292 shorter ones. So a barrier with a long O–O is probably too high, and its choice between two mechanisms with unlike O–O lengths is unreliable.", "The products' complex is the lowest oxidised form that was found, which may lie further steps beyond the last saddle."], "members": [{"member": "Si(SiH₃)₂(OH)–H", "ωB97M-V": 126.8, "PBE0-D3(BJ)": 107.7, "r²SCAN-D4": 71.3, "LC-ωPBE-D3(BJ)": 145.8, "CCSD(T)": 124.8, "ωB97M-V in C-PCM": 129.5}, {"member": "Si(GeH₃)(SiH₃)(OH)–H", "ωB97M-V": 126.7, "PBE0-D3(BJ)": 107.0, "r²SCAN-D4": 70.3, "LC-ωPBE-D3(BJ)": 145.1, "ωB97M-V in C-PCM": 130.4}, {"member": "Si(SiH₃)(SnH₃)(OH)–H", "ωB97M-V": 135.2, "PBE0-D3(BJ)": 124.9, "LC-ωPBE-D3(BJ)": 155.3, "ωB97M-V in C-PCM": 141.1}, {"member": "Si(SiH₃)(CH₃)(OH)–H", "ωB97M-V": 121.1, "PBE0-D3(BJ)": 104.8, "r²SCAN-D4": 81.4, "LC-ωPBE-D3(BJ)": 131.0, "CCSD(T)": 125.6, "ωB97M-V in C-PCM": 121.0}, {"member": "Si(SiH₃)(NH₂)(OH)–H", "ωB97M-V": 76.7, "PBE0-D3(BJ)": 54.1, "r²SCAN-D4": 41.6, "LC-ωPBE-D3(BJ)": 97.5, "CCSD(T)": 76.5, "ωB97M-V in C-PCM": 76.7}, {"member": "Si(OSiH₃)(SiH₃)(OH)–H", "ωB97M-V": 119.0, "PBE0-D3(BJ)": 94.1, "r²SCAN-D4": 54.6, "LC-ωPBE-D3(BJ)": 136.7, "CCSD(T)": 112.9, "ωB97M-V in C-PCM": 122.4}, {"member": "Si(BH₃⁻)(SiH₃)(OH)–H", "ωB97M-V": 142.7, "PBE0-D3(BJ)": 111.3, "r²SCAN-D4": 71.2, "LC-ωPBE-D3(BJ)": 165.4, "CCSD(T)": 126.5, "ωB97M-V in C-PCM": 138.9}, {"member": "Si(SiH₃)(PH₂)(OH)–H", "ωB97M-V": 120.7, "PBE0-D3(BJ)": 99.2, "r²SCAN-D4": 65.3, "LC-ωPBE-D3(BJ)": 136.2, "CCSD(T)": 119.3, "ωB97M-V in C-PCM": 125.6}, {"member": "Si(AsH₂)(SiH₃)(OH)–H", "ωB97M-V": 126.7, "PBE0-D3(BJ)": 105.5, "r²SCAN-D4": 69.3, "LC-ωPBE-D3(BJ)": 142.0, "ωB97M-V in C-PCM": 131.1}]}, {"quantity": "the free energy of the whole reaction with the neutral reagent, between separate molecules with no explicit water at 25 °C, in kJ/mol", "methods_and_checks": ["Each cluster is a free molecule, whose name gives the bond that breaks after a dash, or as atoms 1 and 2 of its SMILES, and one step's rate isn't a film's etch rate. The functionals' values are def2-TZVPD single points by PySCF 2.15.1, in SMD water unless another continuum is named, on B3LYP-D4's structures, which a learned potential proposed, and with B3LYP-D4's vibrations. Any CCSD(T) is Psi4 1.11's DLPNO, with MP2's correction to the basis limit and ωB97M-V's solvation. The separate reactants are the cluster alone, and the etchant with its waters, each at 1 mol/L but for water, which is pure.", "Against eight measured equilibria, ωB97M-V's net reactions are 28 kJ/mol (109%) too favourable for the four in which HF replaces a borate's OH, and 6 (47%) off on average for the rest."], "members": [{"member": "Si(SiH₃)₂(OH)–H", "ωB97M-V": -431.0, "PBE0-D3(BJ)": -423.0, "r²SCAN-D4": -425.9, "LC-ωPBE-D3(BJ)": -431.2, "CCSD(T)": -441.7, "ωB97M-V in C-PCM": -428.7}, {"member": "Si(GeH₃)(SiH₃)(OH)–H", "ωB97M-V": -433.0, "PBE0-D3(BJ)": -424.9, "r²SCAN-D4": -427.9, "LC-ωPBE-D3(BJ)": -433.3, "CCSD(T)": -444.0, "ωB97M-V in C-PCM": -430.5}, {"member": "Si(SiH₃)(SnH₃)(OH)–H", "ωB97M-V": -431.6, "PBE0-D3(BJ)": -423.5, "r²SCAN-D4": -426.5, "LC-ωPBE-D3(BJ)": -431.8, "CCSD(T)": -442.1, "ωB97M-V in C-PCM": -429.3}, {"member": "Si(SiH₃)(CH₃)(OH)–H", "ωB97M-V": -441.6, "PBE0-D3(BJ)": -434.5, "r²SCAN-D4": -438.2, "LC-ωPBE-D3(BJ)": -441.8, "CCSD(T)": -452.4, "ωB97M-V in C-PCM": -438.8}, {"member": "Si(SiH₃)(NH₂)(OH)–H", "ωB97M-V": -443.8, "PBE0-D3(BJ)": -437.2, "r²SCAN-D4": -442.2, "LC-ωPBE-D3(BJ)": -443.6, "CCSD(T)": -455.3, "ωB97M-V in C-PCM": -441.4}, {"member": "Si(OSiH₃)(SiH₃)(OH)–H", "ωB97M-V": -449.7, "PBE0-D3(BJ)": -442.2, "r²SCAN-D4": -446.5, "LC-ωPBE-D3(BJ)": -449.3, "CCSD(T)": -461.2, "ωB97M-V in C-PCM": -447.9}, {"member": "Si(BH₃⁻)(SiH₃)(OH)–H", "ωB97M-V": -432.7, "PBE0-D3(BJ)": -425.0, "r²SCAN-D4": -427.9, "LC-ωPBE-D3(BJ)": -432.8, "CCSD(T)": -443.2, "ωB97M-V in C-PCM": -429.0}, {"member": "Si(SiH₃)(PH₂)(OH)–H", "ωB97M-V": -436.7, "PBE0-D3(BJ)": -429.6, "r²SCAN-D4": -433.1, "LC-ωPBE-D3(BJ)": -437.1, "CCSD(T)": -447.9, "ωB97M-V in C-PCM": -434.2}, {"member": "Si(AsH₂)(SiH₃)(OH)–H", "ωB97M-V": -436.1, "PBE0-D3(BJ)": -428.6, "r²SCAN-D4": -432.2, "LC-ωPBE-D3(BJ)": -436.6, "CCSD(T)": -446.7, "ωB97M-V in C-PCM": -433.9}], "agreement": {"margin": 4.0, "all methods": {"on_each_member's_sign": {"agree": 9, "disagree": 0}, "on_each_pair's_order": {"agree": 24, "disagree": 0, "too_close_to_tell": 12}}, "PBE0-D3(BJ) against ωB97M-V": {"on_each_member's_sign": {"agree": 9, "disagree": 0}, "on_each_pair's_order": {"agree": 24, "disagree": 0, "too_close_to_tell": 12}, "mean_difference": 7.52, "mean_absolute_difference_as_percent_of_the_mean_size": 1.7, "mean_absolute_difference_in_changes_between_members_as_percent_of_their_mean_size": 8.3}, "r²SCAN-D4 against ωB97M-V": {"on_each_member's_sign": {"agree": 9, "disagree": 0}, "on_each_pair's_order": {"agree": 24, "disagree": 0, "too_close_to_tell": 12}, "mean_difference": 3.98, "mean_absolute_difference_as_percent_of_the_mean_size": 0.9, "mean_absolute_difference_in_changes_between_members_as_percent_of_their_mean_size": 18.3}, "LC-ωPBE-D3(BJ) against ωB97M-V": {"on_each_member's_sign": {"agree": 9, "disagree": 0}, "on_each_pair's_order": {"agree": 24, "disagree": 0, "too_close_to_tell": 12}, "mean_difference": -0.144, "mean_absolute_difference_as_percent_of_the_mean_size": 0.1, "mean_absolute_difference_in_changes_between_members_as_percent_of_their_mean_size": 4.4}, "CCSD(T) against ωB97M-V": {"on_each_member's_sign": {"agree": 9, "disagree": 0}, "on_each_pair's_order": {"agree": 24, "disagree": 0, "too_close_to_tell": 12}, "mean_difference": -10.9, "mean_absolute_difference_as_percent_of_the_mean_size": 2.5, "mean_absolute_difference_in_changes_between_members_as_percent_of_their_mean_size": 6.4}, "ωB97M-V in C-PCM against ωB97M-V": {"on_each_member's_sign": {"agree": 9, "disagree": 0}, "on_each_pair's_order": {"agree": 24, "disagree": 0, "too_close_to_tell": 12}, "mean_difference": 2.5, "mean_absolute_difference_as_percent_of_the_mean_size": 0.6, "mean_absolute_difference_in_changes_between_members_as_percent_of_their_mean_size": 7.5}}}]}